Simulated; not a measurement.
{"formula": "La4Cu2Sn5", "space_group": "C2/m", "property": "Mössbauer parameters", "of": {"nucleus": "119Sn"}, "method": {"name": "r²SCAN", "program": "dft", "known_error": "In our tests its isomer shifts missed 27 measured ones by 0.12 mm/s on average, and its splittings were typically a quarter off, and too large for tin(II)."}, "notes": ["The parameters are for atoms at rest. Velocities are for the γ ray of 23.87 keV. The splitting has the sign of eQVzz, for the excited level's tabulated quadrupole moment Q of −132 mb (Stone, IAEA, INDC(NDS)-0833, 2021). A site's number counts its element's sites in the structure's order.", "The isomer shift is against CaSnO₃ or SnO₂, from the density at the nucleus by a straight line that is fitted to the measured shifts of 27 sites. How well it ranks similar crystals hasn't been tested.", "Spin–orbit coupling is left out, which can move the gradients at and beside Sn. In our tests it moved some heavy elements' by next to nothing, and Bi's in Bi₂Se₃ by over half."], "structure": {"cell": {"a": 14.793, "b": 4.674, "c": 11.231, "beta": 130.16}, "sites": [["La", "4i", 0.065, 0, 0.7247], ["La", "4i", 0.3329, 0, 0.7143], ["Cu", "4i", 0.2351, 0, 0.1399], ["Sn", "2a", 0, 0, 0], ["Sn", "4i", 0.3541, 0, 0.0224], ["Sn", "4i", 0.3762, 0, 0.4478]], "relaxed_in": "r²SCAN", "starting_structure": "a guess, made by putting other elements into another crystal's structure, and relaxing or resizing it with learned potentials"}, "values": {"sites": {"Sn1": {"isomer_shift_mm_per_s": 2.06, "quadrupole_splitting_mm_per_s": 1.87, "Vzz_1e21_V_per_m2": -22.3, "asymmetry": 0.22, "Vzz_axis": "at 56° to its shortest bond (to Cu)"}, "Sn2": {"isomer_shift_mm_per_s": 2.01, "quadrupole_splitting_mm_per_s": 1.77, "Vzz_1e21_V_per_m2": -21.2, "asymmetry": 0.22, "Vzz_axis": "at 59° to its shortest bond (to Cu)"}, "Sn3": {"isomer_shift_mm_per_s": 1.87, "quadrupole_splitting_mm_per_s": -1.35, "Vzz_1e21_V_per_m2": 16.1, "asymmetry": 0.29, "Vzz_axis": "at 73° to its shortest bond (to Cu)"}}, "mean_isomer_shift_mm_per_s": 1.96}, "ground_state": {"method": "r²SCAN", "program": "dft", "energy_above_hull_meV_per_atom": 5, "magnetic_order": "none"}, "notes_on_the_results": {"notes": ["By Löwdin's projections, Sn1's valence shell holds 1.46 s and 2.86 p electrons, of which the p orbital along the axis of Vzz holds 1.16 electrons, and the two across it 0.85 each on average; Sn2's valence shell holds 1.42 s and 2.97 p electrons, of which the p orbital along the axis of Vzz holds 1.14 electrons, and the two across it 0.91 each on average; Sn3's valence shell holds 1.39 s and 3.12 p electrons, of which the p orbital along the axis of Vzz holds 0.89 electrons, and the two across it 1.11 each on average. These counts move charge from anions to cations, so they compare only between sites with like neighbours, and to about 0.03 electron. In our tests such counts followed large changes of a gradient, but not always those of about 10%. In a few test crystals an s electron was worth about +3.6 mm/s of shift, and a p electron −0.4."]}, "run_times": {"this_property": ["r²SCAN single point with electric field gradients, 2 runs (11 atoms): 19 s (375 k-points) and 33 s (756 k-points) on 16 vCPUs (AMD EPYC).", "r²SCAN single point (11 atoms, 375 k-points): 24 s on 16 vCPUs (AMD EPYC).", "Together these used 20 vCPU-minutes."]}}